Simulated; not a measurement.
{"formula": "Fe2Ni9Ir", "space_group": "P4/mmm", "property": "Mössbauer parameters", "of": {"nucleus": "193Ir"}, "method": {"name": "r²SCAN", "program": "dft", "known_error": "These runs use the DFT code's usual PAW data, as the ground state did."}, "notes": ["The hyperfine field rests on the calculated magnetic order, leaves out its orbital and dipolar parts, which can be as large, and isn't given as a value. It has hardly been tested at this nucleus, and may be several times off.", "Spin–orbit coupling is left out, which can move the gradients at and beside Ir. In our tests it moved some heavy elements' by next to nothing, and Bi's in Bi₂Se₃ by over half.", "The gradients are those of the magnetic state, whose order, uneven filling of the orbitals or slight distortion can give a site a gradient or an asymmetry that the structure's symmetry forbids.", "The remaining notes are on the crystal's structure and ground state.", "r²SCAN puts the magnetic metals Cr, Fe and Co too low in energy beside many of their compounds, so one that has been made can seem unstable, most of all where that element is among its competing phases.", "The magnetic orders were compared without spin–orbit coupling, which is strong on Ir, and can change which is lowest.", "r²SCAN can give a metal moments that are too large, or that the real one lacks, and can choose the wrong order."], "structure": {"cell": {"a": 3.542, "c": 10.651}, "sites": [["Fe", "2g", 0, 0, 0.337], ["Ni", "1c", 0.5, 0.5, 0], ["Ni", "2e", 0, 0.5, 0.5], ["Ni", "2h", 0.5, 0.5, 0.3357], ["Ni", "4i", 0, 0.5, 0.1725], ["Ir", "1a", 0, 0, 0]], "relaxed_in": "r²SCAN", "starting_structure": "a calculated one from the Alexandria database"}, "values": {"sites": {"Ir": {"isomer_shift_mm_per_s": 0.77, "quadrupole_splitting_mm_per_s": -0.9, "Vzz_1e21_V_per_m2": -5.82, "asymmetry": 0, "Vzz_axis": "along c", "contact_hyperfine_field_T": null}}}, "ground_state": {"method": "r²SCAN", "program": "dft", "energy_above_hull_meV_per_atom": 26, "magnetic_order": "ferromagnetic"}, "notes_on_the_results": {"notes": ["The parameters are for atoms at rest. Velocities are for the γ ray of 73 keV. The splitting has the sign of eQVzz, for the ground level's tabulated quadrupole moment Q of +751 mb (Stone, IAEA, INDC(NDS)-0833, 2021).", "At Ir the calculation gives a contact hyperfine field of −47.2 T, counted as positive along the crystal's net spin moment.", "By Löwdin's projections in the DFT code, Ir's d orbitals hold 8.13 electrons, and dxy + dx²−y² − (dxz + dyz)/2 − dz² is −0.06, with z along the axis of Vzz. These counts move charge from anions to cations, so they compare only between sites with like neighbours, and to about 0.03 electron. A positive imbalance makes Vzz more positive, but uneven p orbitals, which aren't counted, often outweigh it.", "The isomer shift is against Ir metal, from the density at the nucleus by a straight line that is fitted to the measured shifts of 7 sites. So few sites make the known error itself unsure, and five of them are complex ions, which we calculated in salts of our own choice."]}, "run_times": {"this_property": ["r²SCAN single point with electric field gradients, 3 runs (12 atoms, 1,296 k-points, spin-polarised): 2.7 to 5.3 min each on 4 vCPUs (Intel Xeon), summing to 11 min.", "r²SCAN search for the lowest filling of the orbitals with electric field gradients (12 atoms, 1,296 k-points, spin-polarised): 5.4 min on 4 vCPUs (Intel Xeon).", "r²SCAN single point with electric field gradients on a coarser k-mesh as a check (12 atoms, 726 k-points, spin-polarised): 78 s on 4 vCPUs (Intel Xeon).", "r²SCAN single point (12 atoms, 726 k-points, spin-polarised): 29 s on 16 vCPUs (AMD EPYC).", "Together these used 79 vCPU-minutes."]}}